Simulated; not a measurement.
{"formula": "Zr2FeAu", "space_group": "P4/mmm", "property": "magnetic ground state among collinear orders", "method": {"name": "r²SCAN", "program": "dft", "known_error": "On metals of V to Ni other than oxides and halides in our tests, it told rightly whether a magnet has a net moment or is an antiferromagnet in 82 of 96, made strong magnets' net moments 14% too large on average, and gave moments to 13 of 22 that have no magnetic order. Its competing phases and elements may have used any of our builds. Put on one zero, their energies agreed within 0.13 meV per atom in nine of ten, but about one magnetic run in fifty ended in another state."}, "notes": ["The moments are spins alone, and a site's is that within a sphere whose radius is about 0.4 of its atom's shortest bond.", "The values with spin–orbit coupling rest on a further run, with no atom moved and the spins started along c. All the others leave it out.", "r²SCAN puts the magnetic metals Cr, Fe and Co too low in energy beside many of their compounds, so one that has been made can seem unstable, most of all where that element is among its competing phases.", "Plain r²SCAN's moments in the antiferromagnetic metals that we tested were about right where the measured ones are large, but 1 to 2 μB too high where those are about 2 μB or less. Plain r²SCAN also gives moments, small or large, to many metals that have no magnetic order."], "caution": "Some of these results are doubtful; see the notes after them.", "structure": {"cell": {"a": 3.289, "c": 6.801}, "sites": [["Zr", "2g", 0, 0, 0.2279], ["Fe", "1c", 0.5, 0.5, 0], ["Au", "1d", 0.5, 0.5, 0.5]], "relaxed_in": "r²SCAN", "starting_structure": "a calculated one from the Alexandria database"}, "values": {"magnetic_order": "antiferromagnetic", "kind_of_order_is_decided_in_this_method": true, "net_moment_μB_per_formula_unit": 0.0, "site_moments_μB": {"Zr": [0.38, -0.38], "Fe": [2.12, -2.12]}, "with_spin_orbit": {"sizes_of_spin_moments_μB": {"Zr": 0.39, "Fe": 2.12}}, "without_it_on_the_same_k_points": {"sizes_of_spin_moments_μB": {"Zr": 0.39, "Fe": 2.13}}, "list_of_orders": [{"order": "the ground state's order (spins opposed in none of the Fe–Fe pairs at 3.29 Å, none at 4.65 Å and all at 6.80 Å)", "energy_meV_per_magnetic_atom": -31}, {"order": "parallel spins", "energy_meV_per_magnetic_atom": 0}, {"order": "spins opposed in half of the Fe–Fe pairs at 3.29 Å, all at 4.65 Å and all at 6.80 Å", "energy_meV_per_magnetic_atom": 134}, {"order": "spins opposed in half of the Fe–Fe pairs at 3.29 Å, half at 4.65 Å and none at 6.80 Å", "energy_meV_per_magnetic_atom": 154}, {"order": "spins opposed in all of the Fe–Fe pairs at 3.29 Å, none at 4.65 Å and none at 6.80 Å", "energy_meV_per_magnetic_atom": 227}]}, "ground_state": {"method": "r²SCAN", "program": "dft", "energy_above_hull_meV_per_atom": 74}, "notes_on_the_results": {"notes": ["By their coarse meshes of k-points, the list's energies can be several meV off.", "Spins are parallel out to 6.58 Å, and opposed in all of the Fe–Fe pairs at 6.80 Å and in none at 7.35 Å. The spins form alternating (001) layers, 6.8 Å apart.", "This is the lowest state found from 13 collinear starts. The list's distances and energies, per Fe, are from rougher runs with fewer k-points, on the structure relaxed from parallel spins. With the two compared states relaxed and with the full k-points, this state lies 25 meV per Fe below parallel spins. The list leaves out further states, from +164 up."]}}